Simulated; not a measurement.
{"formula": "NH4Fe(HPO3)2", "space_group": "P6_3mc", "property": "Bader charges", "method": {"name": "r²SCAN+U+rVV10 (U = 2.5 eV on Fe), with Bader's analysis of the density", "program": "our DFT code", "known_error": "In our tests on over 100 crystals, our DFT code's and VASP's mean charges of an element differed by 0.01 e in the median, and by about 0.3 e at most, in perchlorates, where our DFT code's match a calculation with all the electrons."}, "notes": ["Sites are numbered by element in the order of the structure's list, and are given only where an element's atoms differ by 0.05 e or more.", "A Bader charge is not an oxidation state: in a salt it's usually smaller, and in an alloy it also counts how the atoms share the space.", "Our own script averages the atoms' charges, and gives any maximum of the density on a bond between two like atoms of a non-metal or metalloid to those atoms.", "The remaining notes are on the crystal's structure and ground state.", "In our tests on oxides, the gap in r²SCAN with a U missed measured ones by 0.5 eV on average, and was about as often too wide as too narrow.", "r²SCAN+U+rVV10 can choose the wrong magnetic order, or give one to a crystal that really has none."], "structure": {"cell": {"a": 5.338, "c": 12.665}, "sites": [["N", "2b", "1/3", "2/3", 0], ["H", "2a", 0, 0, 0.2393], ["H", "2b", "1/3", "2/3", 0.0807], ["H", "2b", "1/3", "2/3", 0.5599], ["H", "6c", 0.2295, 0.7705, 0.972], ["Fe", "2b", "1/3", "2/3", 0.2965], ["P", "2a", 0, 0, 0.3491], ["P", "2b", "1/3", "2/3", 0.6705], ["O", "6c", 0.1566, 0.8434, 0.3893], ["O", "6c", 0.4921, 0.5079, 0.703]], "relaxed_in": "r²SCAN+U+rVV10 (U = 2.5 eV on Fe)", "starting_structure": "a calculated one from the Materials Cloud three-dimensional crystals database, as copied in the data set Massive Atomic Diversity"}, "values": {"mean_charges_e": {"N": -1.15, "H": 0.14, "Fe": 2.08, "P": 3.67, "O": -1.52}, "charges_of_unlike_sites_e": {"H1": -0.56, "H2": 0.51, "H3": -0.58, "H4": 0.5}, "mean_basin_volumes_Å3": {"N": 15.2, "H": 4.7, "Fe": 7.4, "P": 3.7, "O": 15.6}}, "ground_state": {"method": "r²SCAN+U+rVV10", "program": "our DFT code", "energy_above_hull_meV_per_atom": 37, "magnetic_order": "antiferromagnetic"}, "notes_on_the_results": {"notes": ["The basins leave out 3% of the cell, where the density is under 0.001 electrons per bohr³."]}, "run_times": {"this_property": ["Our DFT code, r²SCAN+U+rVV10 single point with Bader charges (64 atoms, 72 k-points, spin-polarised): 2.3 min on 16 vCPUs (AMD EPYC)."]}}